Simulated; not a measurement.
{"formula": "CaIrGaSn", "space_group": "Amm2", "property": "Mössbauer parameters", "of": {"nucleus": "119Sn"}, "method": {"name": "r²SCAN", "program": "dft", "known_error": "In our tests its isomer shifts missed 27 measured ones by 0.12 mm/s on average, and its splittings were typically a quarter off, and too large for tin(II)."}, "notes": ["The parameters are for atoms at rest. Velocities are for the γ ray of 23.87 keV. The splitting has the sign of eQVzz, for the excited level's tabulated quadrupole moment Q of −132 mb (Stone, IAEA, INDC(NDS)-0833, 2021).", "The isomer shift is against CaSnO₃ or SnO₂, from the density at the nucleus by a straight line that is fitted to the measured shifts of 27 sites. How well it ranks similar crystals hasn't been tested.", "Spin–orbit coupling is left out, which can move the gradients at and beside Ir and Sn. In our tests it moved some heavy elements' by next to nothing, and Bi's in Bi₂Se₃ by over half."], "values": {"sites": {"Sn": {"isomer_shift_mm_per_s": 1.78, "quadrupole_splitting_mm_per_s": -0.92, "Vzz_1e21_V_per_m2": 10.9, "asymmetry": 0.32, "Vzz_axis": "along c"}}}, "structure": {"cell": {"a": 7.374, "b": 4.241, "c": 10.636}, "sites": [["Ca", "2a", 0, 0, 0], ["Ca", "2b", 0.5, 0, 0.1306], ["Ir", "2a", 0, 0, 0.2685], ["Ir", "2b", 0.5, 0, 0.8418], ["Ga", "4c", 0.1925, 0, 0.7184], ["Sn", "4c", 0.2954, 0, 0.4146]], "relaxed_in": "r²SCAN", "starting_structure": "a calculated one from the Open Quantum Materials Database"}, "ground_state": {"method": "r²SCAN", "program": "dft", "energy_above_hull_meV_per_atom": 24, "magnetic_order": "none"}, "notes_on_the_results": {"notes": ["By Löwdin's projections, Sn's valence shell holds 1.34 s and 2.76 p electrons, of which the p orbital along the axis of Vzz holds 0.87 electrons, and the two across it 0.95 each on average. These counts move charge from anions to cations, so they compare only between sites with like neighbours, and to about 0.03 electron. In our tests an imbalance of under 0.2 electron followed the gradient poorly. In a few test crystals an s electron was worth about +3.6 mm/s of shift, and a p electron −0.4."]}, "run_times": {"this_property": ["r²SCAN single point with electric field gradients, 2 runs (8 atoms): 23 s (2,520 k-points) and 37 s (1,344 k-points) on 16 vCPUs.", "r²SCAN single point (8 atoms, 540 k-points): 60 s on 4 vCPUs (Intel Xeon).", "Together these used 20 vCPU-minutes."]}}